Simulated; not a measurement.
{"formula": "GdCuOTe", "space_group": "P4/nmm", "property": "effective masses", "method": {"name": "r²SCAN without spin–orbit coupling or phonons, as the bare bands' conductivity masses, averaged over each edge's carriers at 300 K", "program": "The DFT code and BoltzTraP2 26.3.1", "known_error": "We have no test on magnets, whose masses depend strongly on the functional."}, "notes": ["A carrier's mass is the harmonic mean over directions.", "The distance to the next band is the least at one k-point, among the states within 0.1 eV of the edge.", "Spin–orbit coupling on its heavy atoms can change the masses markedly.", "The moments are held in their order, which a real crystal may have lost at 300 K. Another order, even of nearly the same energy, can halve or double a heavy mass.", "Coordinates of k are in the reciprocal axes of the conventional cell.", "The remaining notes are on the crystal's structure and ground state.", "The gap in r²SCAN is typically 20 to 30% too narrow, by our tests.", "With spin–orbit coupling a gap in r²SCAN is usually too narrow, so it needn't be nearer the real one than the gap without.", "r²SCAN can choose the wrong magnetic order, or give one to a crystal that really has none."], "caution": "Some of these results are doubtful; see the notes after them.", "values": {"electron_mass_mₑ": 1.6, "electron_masses_by_direction_mₑ": {"in the ab plane": 2.4, "along c": 0.91}, "electron_density_of_states_mass_mₑ": 4.4, "effective_density_of_conduction_states_at_300_K_per_cm3": 2.3e+20, "conduction_bottom_at": "near k = (0.5, 0.38, 0)", "distance_to_the_next_conduction_band_of_its_spin_eV": 0.08, "hole_mass_mₑ": 0.54, "hole_masses_by_direction_mₑ": {"in the ab plane": 0.39, "along c": 2.2}, "hole_density_of_states_mass_mₑ": 2.4, "effective_density_of_valence_states_at_300_K_per_cm3": 9.5e+19, "valence_top_at": "Γ", "distance_to_the_next_valence_band_of_its_spin_eV": 0.0}, "structure": {"origin_choice": 2, "cell": {"a": 4.021, "c": 9.378}, "sites": [["Gd", "2c", 0.25, 0.25, 0.3818], ["Cu", "2a", 0.75, 0.25, 0], ["O", "2b", 0.75, 0.25, 0.5], ["Te", "2c", 0.25, 0.25, 0.8167]], "relaxed_in": "r²SCAN", "starting_structure": "a calculated one from the Open Quantum Materials Database"}, "ground_state": {"method": "r²SCAN", "program": "dft", "energy_above_hull_meV_per_atom": 33, "magnetic_order": "antiferromagnetic"}, "notes_on_the_results": {"notes": ["Two bands of one spin meet at the valence top, to within 5 meV.", "HSE06 puts the conduction bottom near k = (0.4, 0.4, 0), so the electrons' masses may differ from these."]}, "run_times": {"this_property": ["r²SCAN single point with band energies, 2 runs (8 atoms, 256 k-points, spin-polarised): 19 s (bands at 2 k-points) and 45 s (bands at 42 k-points) on 4 vCPUs.", "r²SCAN single point with band energies, 5 runs (8 atoms, 256 k-points, spin-polarised): from 13 s (bands at 213 k-points) to 54 s (bands at 320 k-points) on 16 vCPUs, summing to 2.4 min.", "BoltzTraP2, band interpolation and Boltzmann transport (8 atoms, 20 bands, 718 irreducible k-points): 28 s on 4 vCPUs (AMD EPYC).", "Together these used 44 vCPU-minutes."]}}